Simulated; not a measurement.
{"formula": "TlCuCoCl6", "space_group": "P1", "property": "band gap", "method": {"name": "HSE06, without phonons or spin–orbit coupling, but for the values that name the coupling", "program": "dft", "known_error": "In our tests on 44 magnetic insulators of 3d metals, HSE06 missed the measured gap, mostly an edge of absorption, by 0.7 eV on average, and was usually too wide."}, "notes": ["Whether the gap is direct is judged in the zone of the magnetic cell, which is twice as large as the crystal's primitive cell and folds its bands.", "That is with the moments along c, and is only an estimate, since a magnet's band edges may be other states in the two methods.", "The remaining notes are on the crystal's structure and ground state.", "r²SCAN binds monovalent Cu in halides too weakly against divalent Cu and the metal, by 0.3 to 0.5 eV for each Cu atom in our tests against measurement. So it makes the real CuCl, CuBr and CuI unstable, and halides with less Cu too stable.", "r²SCAN+U+rVV10 can choose the wrong magnetic order, or give one to a crystal that really has none.", "With a U, an order of the d orbitals can distort a crystal far more than it really does."], "caution": "The crystal's structure or ground state is in some doubt; see the notes after the results.", "values": {"band_gap_eV": 1.29, "gap_type": "indirect, but nearly direct", "least_direct_gap_eV": 1.32, "band_gap_with_spin_orbit_eV": 1.28, "sizes_of_the_largest_moments_within_atomic_spheres_μB": {"Co": 2.67, "Cu": 0.65}}, "structure": {"cell": {"a": 6.143, "b": 8.856, "c": 8.898, "alpha": 77.33, "beta": 70.13, "gamma": 70.37}, "sites": [["Tl", "1a", 0, 0, 0], ["Tl", "1a", 0.4963, 0.47, 0.5314], ["Cu", "1a", 0.2522, 0.0495, 0.4306], ["Cu", "1a", 0.7483, 0.5665, 0.9491], ["Co", "1a", 0.2706, 0.3945, 0.0967], ["Co", "1a", 0.7285, 0.9054, 0.6053], ["Cl", "1a", 0.0381, 0.3093, 0.355], ["Cl", "1a", 0.0446, 0.9297, 0.3396], ["Cl", "1a", 0.0938, 0.2823, 0.9543], ["Cl", "1a", 0.4339, 0.8616, 0.9036], ["Cl", "1a", 0.4363, 0.1481, 0.555], ["Cl", "1a", 0.4825, 0.5159, 0.1934], ["Cl", "1a", 0.5194, 0.807, 0.4797], ["Cl", "1a", 0.5589, 0.4443, 0.8509], ["Cl", "1a", 0.5663, 0.097, 0.1394], ["Cl", "1a", 0.9055, 0.0425, 0.72], ["Cl", "1a", 0.9524, 0.6599, 0.0681], ["Cl", "1a", 0.9552, 0.6432, 0.6881]], "relaxed_in": "r²SCAN+U+rVV10 (U = 2.3 eV on Co)", "starting_structure": "a calculated one from the Alexandria database"}, "ground_state": {"method": "r²SCAN+U+rVV10", "program": "dft", "energy_above_hull_meV_per_atom": 64, "band_gap_eV": 0.62, "band_gap_with_spin_orbit_eV": 0.61, "magnetic_order": "antiferromagnetic", "kind_of_order_is_decided_in_this_method": false}, "notes_on_the_results": {"notes": ["The gap with spin–orbit coupling is HSE06's, less the 0.01 eV that the coupling takes from the gap in r²SCAN+U+rVV10 on this structure.", "The remaining notes are on the crystal's structure and ground state.", "The crystal's structure is within 0.1 Å of space group C2.", "The crystal's relaxation began in space group P312 with 9 atoms in the primitive cell, and didn't keep that symmetry.", "The magnetic order is undecided, since the states that were compared may fill their orbitals differently.", "Against the structure on which the magnetic orders were first compared, the lowest one's relaxation strains the crystal by up to 2.3% and shifts atoms by up to 0.39 Å."]}, "run_times": {"this_property": ["HSE06 single point with band energies (36 atoms, 8 k-points, bands at 4 k-points, spin-polarised): 2.2 min on 32 vCPUs (AMD EPYC)."]}}